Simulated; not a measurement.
{"formula": "C26H34Cl4NOPPd", "space_group": "P1", "property": "refractive index and optical absorption", "method": {"name": "r²SCAN+rVV10 by independent particles, moved to HSE06's gap, without excitons, local fields, phonons or spin–orbit coupling", "program": "dft", "known_error": "In our tests on three crystals of molecules or rare-gas atoms the refractive index was 6 to 9% too high, partly because their relaxed cells are denser than the measured ones."}, "notes": ["If this gap lies between the filled and the empty d levels of Pd, excitations within that shell can absorb light far below it.", "The onsets rest on HSE06's gap, which is too narrow in such crystals, and leave out excitons, which lower a real edge and so take back much of that error, or reverse it. In our two tests, that gap lay 0.3 and 0.4 eV above the measured edge of absorption.", "Coordinates of k are in the reciprocal axes of the conventional cell.", "The remaining notes are on the crystal's structure and ground state.", "In a crystal of molecules, the gap in r²SCAN+rVV10 was typically 35 to 45% narrower than by G₀W₀ in our tests."], "structure": {"cell": {"a": 8.186, "b": 8.725, "c": 9.841, "alpha": 92.59, "beta": 101.18, "gamma": 96.25}, "sites": [["N", "1a", 0.006, -0.0046, 0.0005], ["H", "1a", 0.0033, 0.5212, 0.9801], ["H", "1a", 0.0731, 0.7926, 0.9127], ["H", "1a", 0.116, 0.4185, 0.8774], ["H", "1a", 0.1685, 0.9722, 0.7639], ["H", "1a", 0.1886, 0.4304, 0.1873], ["H", "1a", 0.1967, 0.23, 0.2075], ["H", "1a", 0.2363, 0.7295, 0.4416], ["H", "1a", 0.2878, 0.3221, 0.0777], ["H", "1a", 0.2535, 0.0637, 0.5673], ["H", "1a", 0.3042, 0.0223, 0.3425], ["H", "1a", 0.3348, 0.2547, 0.6325], ["H", "1a", 0.3504, 0.9543, 0.12], ["H", "1a", 0.4387, 0.7808, 0.5564], ["H", "1a", 0.4278, 0.0979, 0.7082], ["H", "1a", 0.4172, 0.4643, 0.8387], ["H", "1a", 0.4034, 0.6705, 0.0176], ["H", "1a", 0.4752, 0.1061, 0.0594], ["H", "1a", 0.5589, 0.934, 0.1061], ["H", "1a", 0.549, 0.8406, 0.8043], ["H", "1a", 0.6313, 0.2853, 0.8851], ["H", "1a", 0.6144, 0.7012, 0.2385], ["H", "1a", 0.6926, 0.2722, 0.6536], ["H", "1a", 0.685, 0.9903, 0.9075], ["H", "1a", 0.6696, 0.6012, 0.7122], ["H", "1a", 0.6838, 0.9664, 0.7271], ["H", "1a", 0.7894, 0.7308, 0.9392], ["H", "1a", 0.7837, 0.7354, 0.6266], ["H", "1a", 0.8347, 0.5296, 0.2806], ["H", "1a", 0.8894, 0.6062, 0.7337], ["H", "1a", 0.8945, 0.3889, 0.842], ["H", "1a", 0.96, 0.4076, 0.4573], ["H", "1a", 0.9669, 0.3245, 0.6182], ["H", "1a", 0.9588, 0.9527, 0.6679], ["H", "1a", 1.0273, 0.224, 0.4799], ["Pd", "1a", 0.9855, 0.9378, 0.1957], ["C", "1a", 0.0135, 0.1302, 0.9519], ["C", "1a", 0.0146, 0.2845, 0.0274], ["C", "1a", 0.0378, 0.9758, 0.7707], ["C", "1a", 0.1836, 0.3182, 0.1324], ["C", "1a", 0.33, 0.6946, 0.5249], ["C", "1a", 0.3688, 0.1397, 0.6096], ["C", "1a", 0.4313, 0.0804, 0.3742], ["C", "1a", 0.4852, 0.1465, 0.5092], ["C", "1a", 0.4762, 0.0159, 0.1333], ["C", "1a", 0.5074, 0.4781, 0.9361], ["C", "1a", 0.5009, 0.5947, 0.0356], ["C", "1a", 0.537, 0.0847, 0.279], ["C", "1a", 0.629, 0.3783, 0.9616], ["C", "1a", 0.618, 0.6113, 0.1598], ["C", "1a", 0.6493, 0.2192, 0.5489], ["C", "1a", 0.6742, 0.9049, 0.8205], ["C", "1a", 0.702, 0.1564, 0.3229], ["C", "1a", 0.7479, 0.3944, 0.0864], ["C", "1a", 0.7608, 0.2242, 0.4587], ["C", "1a", 0.7416, 0.5125, 0.185], ["C", "1a", 0.7869, 0.6776, 0.7234], ["C", "1a", 0.8067, 0.7938, 0.848], ["C", "1a", 0.8702, 0.2804, 0.1078], ["C", "1a", 0.9378, 0.2992, 0.5062], ["C", "1a", 0.9861, 0.8772, 0.8831], ["C", "1a", 1.0054, 0.411, 0.9244], ["P", "1a", 0.8493, 0.1383, 0.2125], ["O", "1a", 0.0225, 0.1334, 0.8187], ["Cl", "1a", 0.1399, 0.7276, 0.1777], ["Cl", "1a", 0.234, 0.6676, 0.6719], ["Cl", "1a", 0.3987, 0.5221, 0.4674], ["Cl", "1a", 0.9516, 0.8709, 0.4125]], "relaxed_in": "r²SCAN+rVV10", "starting_structure": "a measured one from the Crystallography Open Database"}, "values": {"refractive_index_at_long_wavelengths": 1.77, "electronic_permittivity": 3.14, "refractive_index_at_589_nm": 1.82, "refractive_index_at_589_nm_by_polarisation": {"at 41° from a": 1.73, "at 22° from c": 1.84, "at 39° from b": 1.9}, "birefringence_at_long_wavelengths": 0.14, "birefringence_at_589_nm": 0.171, "abbe_number": 19, "onset_of_direct_absorption_at_1_per_μm_eV": 3.67, "onset_above_band_gap_eV": 0.02, "onset_of_direct_absorption_at_10_per_μm_eV": 3.97, "direct_absorption_at_589_nm_per_μm": 0, "efficiency_of_an_ideal_solar_cell_0.5_μm_thick_by_direct_absorption_percent": 0.4}, "ground_state": {"method": "r²SCAN+rVV10", "program": "dft", "energy_above_hull_meV_per_atom": 159, "magnetic_order": "none"}, "notes_on_the_results": {"notes": ["Every transition is moved up by 0.92 eV, which makes the least direct gap 3.67 eV, as in HSE06. The band gap in HSE06 is 3.64 eV, and without phonons nothing is absorbed between the two.", "The transition across r²SCAN+rVV10's least direct gap, at the zone-boundary point k = (0, 0.5, 0), is weak: its Kane energy 2|p|²/m is 0.04 eV, as a mean over polarisations. The first transition at that point whose mean Kane energy is 1 eV or more lies 1.84 eV higher.", "Some polarisation reaches 1 per μm at 3.67 eV, and at 3.99 eV all of them do, a spread of 0.32 eV. The first polarisation lies at 24° from c and the last at 58° from c, 82° apart. In between, the strongest absorption falls back to 0.01 per μm, at 3.86 eV.", "Up to 11 eV, the mean ε₂, smoothed by 0.1 eV, has peaks of 3.1 at 4.1 eV and 3.8 at 6.1 eV."]}, "run_times": {"this_property": ["HSE06 single point with band energies (68 atoms, 18 k-points, bands at 6 k-points): 82 s on 32 vCPUs (Intel Xeon).", "r²SCAN+rVV10 single point with independent-particle optics (68 atoms, 32 k-points, 270 bands, k·p interpolation between the k-points): 2.2 min on 16 vCPUs (Intel Xeon).", "r²SCAN+rVV10 single point with independent-particle optics (68 atoms, 32 k-points, 1 k-point for the optics, 101 empty bands): 48 s on 16 vCPUs (AMD EPYC).", "Together these used 92 vCPU-minutes."]}}